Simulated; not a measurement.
{"formula": "MgMn2S4", "space_group": "P2/m", "property": "refractive index and optical absorption", "method": {"name": "r²SCAN by independent particles, moved to HSE06's gap, without excitons, local fields, phonons or spin–orbit coupling", "program": "dft", "known_error": "We have no test on magnets, and in our tests on 54 other crystals with direct gaps over 1.2 eV, it missed the refractive index measured below the gap by 3% on average."}, "notes": ["In a magnet one shift for all transitions is crude, and those within an ion's own shell, which colour many such crystals, are missing. Its magnetic order, with its orbitals, has less symmetry than the given structure, and so adds to any difference between polarisations. Domains, or warmth, would average that part out.", "The onsets share the error of HSE06's gap. In our tests on 44 magnetic insulators of 3d metals, HSE06 missed the measured gap, mostly an edge of absorption, by 0.7 eV on average, and was usually too wide.", "The remaining notes are on the crystal's structure and ground state.", "r²SCAN can choose the wrong magnetic order, or give one to a crystal that really has none."], "caution": "The crystal's structure or ground state is in some doubt; see the notes after the results.", "structure": {"cell": {"a": 6.032, "b": 3.404, "c": 6.355, "beta": 91.74}, "sites": [["Mg", "1a", 0, 0, 0], ["Mn", "1d", 0.5, 0, 0], ["Mn", "1f", 0, 0.5, 0.5], ["S", "2m", 0.205, 0, 0.6659], ["S", "2n", 0.2886, 0.5, 0.1598]], "relaxed_in": "r²SCAN", "starting_structure": "a calculated one from the Materials Project"}, "values": {"refractive_index_at_long_wavelengths": 3.2, "electronic_permittivity": 10.2, "refractive_index_at_589_nm": 3.51, "refractive_index_at_589_nm_by_polarisation": {"at 42° from c": 3.01, "along b": 3.71, "at 44° from a": 3.97}, "birefringence_at_long_wavelengths": 0.484, "birefringence_at_589_nm": 0.955, "abbe_number": null, "onset_of_direct_absorption_at_1_per_μm_eV": 1.48, "onset_above_band_gap_eV": 0.33, "onset_of_direct_absorption_at_10_per_μm_eV": 1.65, "direct_absorption_at_589_nm_per_μm": 34, "efficiency_of_an_ideal_solar_cell_0.5_μm_thick_by_direct_absorption_percent": 23.1}, "ground_state": {"method": "r²SCAN", "program": "dft", "energy_above_hull_meV_per_atom": 77, "magnetic_order": "antiferromagnetic"}, "notes_on_the_results": {"notes": ["Every transition is moved up by 0.55 eV, which makes the least direct gap 1.47 eV, as in HSE06. The band gap in HSE06 is 1.16 eV, and without phonons nothing is absorbed between the two.", "The transition across r²SCAN's least direct gap is weak: its Kane energy 2|p|²/m is 0.05 eV, as a mean over polarisations. No transition at that point up to 3.0 eV higher has a mean Kane energy of 1 eV.", "The polarisations' onsets lie close together: their spread, from where one reaches 1 per μm to where all do, is 0.03 eV.", "Up to 8 eV, the mean ε₂, smoothed by 0.1 eV, has peaks of 11 at 2.1 eV and 10 at 3.4 eV.", "Light of 589 nm lies above the direct gap, so the index there is the real part of a complex one, which we haven't tested and which can change fast with the wavelength. The mean index doesn't rise from 656 nm to 486, where it is 3.85 and 2.85, so it has no Abbe number.", "Sunlight (AM1.5G) offers 42.2 mA/cm² above the band gap of 1.16 eV, of which a film 500 nm thick on a mirror, with no reflection at its front, absorbs 29.4 by direct transitions. With only the radiative loss of a perfect absorber with that gap, a film's efficiency would be 23.1%. With so indirect a gap a real film also absorbs with a phonon's help, as silicon does, and could be far more efficient.", "The remaining notes are on the crystal's structure and ground state.", "Another structure of this formula, one from the Materials Project in space group Imma, lies 35 meV per atom below the crystal.", "In its magnetic order, a distortion shifts atoms by up to 0.01 Å, which is averaged out in the structure that is given.", "Without a U, the gap in r²SCAN of a compound with moments on an open d shell can be several times too narrow."]}, "run_times": {"this_property": ["HSE06 single point with band energies, 2 runs (14 atoms, 3×3×3 k-mesh, bands at 9 k-points, spin-polarised): 36 to 42 s each on 16 vCPUs (AMD EPYC).", "PBEsol+U single point, 2 runs (14 atoms, 16 k-points, spin-polarised): 8 to 9 s each on 4 vCPUs (AMD EPYC).", "PBEsol+U search for the lowest filling of the orbitals (14 atoms, 16 k-points, spin-polarised, light settings): 7 s on 4 vCPUs (AMD EPYC).", "r²SCAN single point with independent-particle optics (14 atoms, 162 k-points, 136 bands, k·p interpolation between the k-points, spin-polarised): 75 s on 16 vCPUs (AMD EPYC).", "r²SCAN single point with independent-particle optics (14 atoms, 162 k-points, 1 k-point for the optics, 40 empty bands, spin-polarised): 33 s on 16 vCPUs (AMD EPYC).", "Together these used 51 vCPU-minutes."]}}